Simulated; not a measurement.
{"material": "amorphous SiO₂/largely crystalline HfO₂ with an oxide layer of 50% Be and 50% Ce", "family": "dipole layers between amorphous silica and largely crystalline hafnia", "design": {"dopant": "Be", "codopant": "Ce", "share": 50}, "added_cations_1e14_per_cm2": {"Be": 3.63, "Ce": 3.63}, "method": "Learned potentials made this structure. NEP89 quenched the two films, and PET-MAD relaxed them, and then, with every mass set to 25 u, melted the middle of the stack at 5000 K, held it at 3200 K for 4.5 ps, cooled it to 1400 K in 9 ps and then to 100 K, and relaxed it. r²SCAN at 500 eV (PAW, Γ point, dipole correction) then relaxed it for up to 12 steps, towards 0.12 eV/Å. Atoms tagged 0 stayed where the potentials put them, and those tagged 2 moved as one body. The undoped stacks' and crystalline oxides' values were calculated beforehand in the DFT code, with the same PAW files. A threshold shift is the vacuum step of a blank, which is the same stack with a layer of HfO₂, less this stack's.", "check_against_measurements": "This method missed its check: for six elements, differences between mean shifts were 0.32 V off, where 0.25 was allowed and predicting no change gives 0.44. That supports a large change's direction, and not its size. The other quantities are unchecked. No measured shift was compared for Be. No measured shift was compared for Ce.", "limits": "There is no silicon channel, gate metal or fixed charge, and the layer was put at the interface by hand. The potentials have no explicit long-range electrostatics. PET-MAD's energies favour large dipoles more than r²SCAN's do, so it probably exaggerates differences between layers. The slab's free faces can set its gap. The melt's height is fixed by an assumed volume for each oxide, which the added thickness mostly repeats.", "note": "This is one small glass. Its step scatters from glass to glass by 0.6 to 1.2 V, depending on the layer, so only the mean of many is a prediction. A state's shares are as the DFT code divides it among the atoms, and another division would give other shares.", "zero_of_the_shifts": "The blank only adds HfO₂ to HfO₂, which should shift nothing, yet its vacuum step lies 0.26 ± 0.05 V from that of the stack with no layer, for an unknown cause. So the zero of these shifts is unsure by about that much, and those from the blank were mostly more negative than the measured ones.", "threshold_shift_of_all_cells_V": {"mean": -0.338, "standard_error": 0.061, "cells": 125, "mean_from_the_stack_with_no_layer": -0.088}, "r2SCAN": {"vacuum_step_hafnia_less_silica_eV": -0.484, "slab_gap_eV": 1.411, "highest_filled_state_shares": {"O": 0.95, "Si": 0.0, "Hf": 0.05, "Ce": 0.0, "Be": 0.0}, "lowest_empty_state_shares": {"O": 0.03, "Si": 0.0, "Hf": 0.0, "Ce": 0.97, "Be": 0.0}, "threshold_shift_V": -1.143, "largest_force_left_eV_per_angstrom": 0.111, "dopants": {"Be": {"effective_coordination_number": 3.2, "oxygen_bond_angstrom": 1.573, "share_of_its_oxygens_on_Si": 0.45, "share_of_its_oxygens_on_Hf": 0.36}, "Ce": {"effective_coordination_number": 4.81, "oxygen_bond_angstrom": 2.228, "share_of_its_oxygens_on_Si": 0.28, "share_of_its_oxygens_on_Hf": 0.67}}, "Si_O_Si_bridges": 42, "oxygens_on_one_Si": 12, "O_O_bonds": 0}, "structure_from_the_learned_potentials": {"cell_angstrom": [10.5, 10.5, 29.0], "elements": "O O O Si O Si Si Si O O O O O O Si O Si Si O O O O O O Si O Si O O Si Si Si O Si O O O Si Si O O O O O O O O Si O O O Si O Si O O O O O O Si O Si O Si O Si O Si O Si O O O O O O O Hf O O O O O O Hf Hf Hf O Hf O Hf O O Hf O O O O O O O O O O Hf O O Hf O O O O Hf O Hf Hf O O O O Hf O Hf O O Hf O O O Hf Hf O O Hf Hf Hf Hf O Hf Hf O O Hf O O O Ce O O Ce O O Ce O Be O Be O O O Be Ce Be", "tags": "10100011111111100111100011000101010111110011101110101110000000100111000011211211212212221111122212121121122211221111222221211221111121222221222111111111111111111111", "positions_angstrom": [[5.527, 7.985, 11.79], [4.009, 0.845, 5.96], [9.165, 6.252, 18.325], [4.506, 9.771, 6.075], [3.148, 3.468, 6.428], [2.521, 4.906, 7.024], [3.251, 5.074, 9.992], [8.353, 3.039, 9.206], [4.088, 5.65, 18.34], [9.536, 5.204, 11.638], [7.088, 3.812, 12.189], [4.238, 8.474, 14.13], [1.766, 4.91, 10.645], [4.886, 10.343, 12.43], [4.598, 4.32, 19.053], [4.399, 2.02, 8.32], [7.486, 9.611, 6.267], [5.16, 2.721, 9.546], [9.526, 7.885, 16.102], [5.097, 1.675, 10.753], [9.736, 1.58, 12.96], [7.993, 0.663, 6.125], [10.472, 0.589, 6.51], [8.596, 8.468, 5.852], [5.878, 0.398, 11.305], [7.037, 6.086, 11.089], [9.773, 7.464, 6.408], [3.448, 8.718, 5.364], [9.188, 4.302, 8.538], [4.386, 8.803, 12.618], [3.411, 1.947, 7.023], [7.801, 4.455, 15.073], [0.634, 7.739, 5.519], [7.949, 5.153, 12.145], [2.069, 1.305, 7.681], [7.064, 1.222, 12.198], [2.969, 8.656, 11.88], [1.503, 8.127, 11.623], [0.669, 5.196, 11.934], [8.832, 2.659, 10.693], [2.666, 6.396, 6.316], [0.243, 10.16, 8.906], [9.348, 8.23, 10.303], [4.105, 3.722, 10.31], [1.087, 4.083, 13.012], [9.349, 5.873, 6.336], [6.054, 9.925, 10.004], [9.355, 9.1, 11.664], [1.378, 7.985, 9.995], [8.902, 1.745, 8.404], [6.689, 3.19, 9.162], [9.834, 4.478, 7.049], [4.204, 6.159, 10.699], [8.677, 1.464, 11.775], [0.439, 9.285, 12.13], [1.863, 9.152, 7.204], [10.144, 7.732, 7.985], [6.03, 9.548, 5.494], [9.42, 3.087, 6.244], [0.948, 4.583, 7.198], [9.185, 1.55, 6.804], [3.348, 5.159, 8.382], [5.676, 6.874, 10.631], [7.209, 9.273, 7.83], [2.166, 7.961, 6.09], [5.625, 1.332, 16.401], [0.044, 8.566, 9.268], [6.506, 6.642, 17.862], [1.078, 0.036, 7.566], [4.611, 9.432, 7.673], [5.838, 8.989, 8.628], [5.655, 7.423, 9.016], [3.345, 9.558, 17.857], [3.115, 7.809, 19.569], [1.678, 4.373, 23.583], [3.067, 0.825, 19.691], [8.386, 8.112, 19.701], [4.117, 0.864, 23.633], [9.732, 0.895, 18.263], [8.264, 4.264, 19.469], [1.713, 2.626, 21.627], [5.811, 9.568, 18.014], [1.677, 0.873, 23.58], [6.93, 7.868, 23.584], [0.528, 0.912, 19.94], [5.555, 4.367, 22.11], [0.307, 4.37, 22.108], [8.223, 6.116, 23.208], [0.523, 4.234, 19.914], [7.105, 2.599, 19.481], [8.331, 0.944, 19.814], [1.873, 2.447, 19.383], [1.579, 1.34, 14.063], [4.12, 4.366, 23.634], [5.554, 0.865, 22.111], [9.368, 0.869, 23.636], [1.728, 1.54, 11.633], [1.715, 9.618, 21.626], [9.144, 4.29, 15.999], [9.371, 4.368, 23.634], [6.418, 4.859, 15.848], [0.572, 7.897, 19.775], [9.686, 2.621, 21.818], [0.542, 9.779, 17.98], [2.764, 3.533, 14.953], [8.221, 9.616, 23.209], [9.691, 9.621, 21.82], [4.438, 2.616, 21.82], [7.145, 9.704, 19.505], [8.434, 9.849, 17.81], [6.965, 6.118, 21.625], [9.689, 6.118, 21.815], [5.344, 3.098, 18.252], [8.196, 8.302, 14.756], [5.861, 7.857, 20.013], [9.775, 4.391, 18.037], [8.22, 2.618, 23.211], [4.44, 9.615, 21.818], [6.966, 9.612, 21.627], [6.93, 4.37, 23.581], [1.679, 7.867, 23.577], [4.456, 0.712, 18.129], [1.716, 6.115, 21.622], [9.69, 8.212, 18.052], [3.23, 3.898, 19.797], [4.44, 6.116, 21.818], [0.304, 0.872, 22.11], [5.755, 0.916, 19.851], [6.548, 7.394, 15.176], [3.071, 2.152, 17.426], [1.967, 9.541, 19.429], [4.683, 7.834, 18.223], [9.371, 7.866, 23.63], [0.418, 2.589, 17.872], [0.307, 7.867, 22.106], [5.558, 7.865, 22.111], [2.971, 6.115, 23.206], [2.97, 2.617, 23.209], [4.12, 7.865, 23.634], [7.456, 6.284, 19.533], [2.971, 9.614, 23.208], [6.963, 2.616, 21.628], [6.927, 0.867, 23.581], [7.659, 1.273, 15.878], [5.847, 4.569, 20.055], [1.088, 6.731, 12.328], [8.877, 0.023, 11.084], [1.922, 5.977, 19.317], [7.582, 10.123, 14.918], [8.091, 5.479, 13.798], [4.57, 3.194, 15.882], [7.423, 2.871, 14.591], [8.078, 2.253, 17.705], [2.992, 2.681, 12.619], [9.72, 1.212, 16.05], [6.077, 6.37, 16.363], [8.535, 8.381, 12.804], [6.486, 2.785, 13.142], [4.969, 2.748, 13.63], [4.538, 7.086, 16.375], [1.015, 5.319, 17.572], [5.033, 7.802, 15.151], [0.724, 2.663, 15.377], [0.717, 1.116, 12.757]]}, "structure_after_r2SCAN": {"cell_angstrom": [10.5, 10.5, 29.0], "elements": "O O O Si O Si Si Si O O O O O O Si O Si Si O O O O O O Si O Si O O Si Si Si O Si O O O Si Si O O O O O O O O Si O O O Si O Si O O O O O O Si O Si O Si O Si O Si O Si O O O O O O O Hf O O O O O O Hf Hf Hf O Hf O Hf O O Hf O O O O O O O O O O Hf O O Hf O O O O Hf O Hf Hf O O O O Hf O Hf O O Hf O O O Hf Hf O O Hf Hf Hf Hf O Hf Hf O O Hf O O O Ce O O Ce O O Ce O Be O Be O O O Be Ce Be", "tags": "10100011111111100111100011000101010111110011101110101110000000100111000011211211212212221111122212121121122211221111222221211221111121222221222111111111111111111111", "positions_angstrom": [[5.516, 7.99, 11.786], [4.009, 0.845, 5.96], [9.271, 6.456, 18.327], [4.506, 9.771, 6.075], [3.148, 3.468, 6.428], [2.521, 4.906, 7.024], [3.262, 5.08, 9.989], [8.36, 3.04, 9.207], [4.152, 5.888, 18.366], [9.538, 5.237, 11.57], [7.092, 3.855, 12.139], [4.206, 8.501, 14.109], [1.782, 4.913, 10.638], [4.901, 10.357, 12.423], [4.655, 4.51, 18.98], [4.399, 2.02, 8.32], [7.486, 9.611, 6.267], [5.167, 2.722, 9.542], [9.55, 8.023, 16.048], [5.086, 1.679, 10.747], [9.748, 1.553, 12.929], [7.993, 0.663, 6.125], [10.472, 0.589, 6.51], [8.596, 8.468, 5.852], [5.887, 0.414, 11.296], [7.051, 6.124, 11.058], [9.773, 7.464, 6.408], [3.448, 8.718, 5.364], [9.188, 4.302, 8.538], [4.38, 8.826, 12.598], [3.411, 1.947, 7.023], [7.837, 4.523, 15.048], [0.634, 7.739, 5.519], [7.962, 5.19, 12.106], [2.069, 1.305, 7.681], [7.076, 1.241, 12.17], [2.97, 8.68, 11.848], [1.507, 8.136, 11.604], [0.658, 5.21, 11.901], [8.852, 2.662, 10.685], [2.666, 6.396, 6.316], [0.243, 10.16, 8.906], [9.351, 8.223, 10.28], [4.12, 3.732, 10.297], [1.024, 4.079, 12.973], [9.349, 5.873, 6.336], [6.043, 9.93, 9.996], [9.353, 9.106, 11.626], [1.388, 7.981, 9.976], [8.902, 1.745, 8.404], [6.697, 3.181, 9.153], [9.834, 4.478, 7.049], [4.208, 6.163, 10.7], [8.689, 1.453, 11.746], [0.434, 9.29, 12.092], [1.863, 9.152, 7.204], [10.144, 7.732, 7.985], [6.03, 9.548, 5.494], [9.42, 3.087, 6.244], [0.948, 4.583, 7.198], [9.185, 1.55, 6.804], [3.348, 5.159, 8.382], [5.676, 6.886, 10.626], [7.209, 9.273, 7.83], [2.166, 7.961, 6.09], [5.635, 1.462, 16.308], [0.052, 8.567, 9.261], [6.596, 6.805, 17.798], [1.078, 0.036, 7.566], [4.611, 9.432, 7.673], [5.838, 8.989, 8.628], [5.655, 7.423, 9.016], [3.377, 9.736, 17.772], [3.186, 8.044, 19.53], [1.722, 4.571, 23.513], [3.099, 1.031, 19.593], [8.44, 8.332, 19.616], [4.161, 1.062, 23.563], [9.763, 1.092, 18.217], [8.313, 4.439, 19.352], [1.758, 2.825, 21.556], [5.859, 9.752, 17.933], [1.721, 1.071, 23.51], [6.974, 8.066, 23.514], [0.565, 1.119, 19.874], [5.599, 4.566, 22.04], [0.351, 4.568, 22.038], [8.267, 6.314, 23.138], [0.574, 4.411, 19.833], [7.136, 2.795, 19.403], [8.378, 1.138, 19.769], [1.893, 2.649, 19.332], [1.606, 1.396, 14.013], [4.164, 4.564, 23.564], [5.599, 1.064, 22.041], [9.412, 1.067, 23.566], [1.735, 1.538, 11.573], [1.76, 9.816, 21.556], [9.192, 4.409, 15.958], [9.415, 4.566, 23.563], [6.461, 4.957, 15.811], [0.634, 8.101, 19.687], [9.73, 2.819, 21.748], [0.578, 9.989, 17.912], [2.771, 3.603, 14.815], [8.265, 9.814, 23.139], [9.735, 9.819, 21.75], [4.482, 2.814, 21.75], [7.188, 9.905, 19.438], [8.461, 10.065, 17.708], [7.009, 6.317, 21.554], [9.733, 6.317, 21.744], [5.384, 3.31, 18.139], [8.212, 8.371, 14.701], [5.925, 8.05, 19.932], [9.871, 4.614, 17.985], [8.264, 2.816, 23.14], [4.484, 9.813, 21.748], [7.01, 9.811, 21.557], [6.974, 4.568, 23.51], [1.723, 8.065, 23.507], [4.489, 0.88, 18.054], [1.76, 6.313, 21.551], [9.737, 8.418, 17.978], [3.283, 4.066, 19.699], [4.484, 6.314, 21.747], [0.348, 1.07, 22.04], [5.791, 1.117, 19.757], [6.567, 7.463, 15.099], [3.129, 2.335, 17.288], [2.009, 9.738, 19.363], [4.738, 8.023, 18.169], [9.415, 8.064, 23.56], [0.46, 2.773, 17.778], [0.351, 8.065, 22.035], [5.602, 8.063, 22.04], [3.015, 6.313, 23.136], [3.014, 2.816, 23.139], [4.164, 8.063, 23.564], [7.53, 6.477, 19.477], [3.015, 9.813, 23.138], [7.007, 2.815, 21.558], [6.971, 1.065, 23.51], [7.668, 1.324, 15.854], [5.902, 4.729, 19.987], [1.098, 6.737, 12.312], [8.861, 0.019, 11.037], [1.995, 6.187, 19.279], [7.616, 10.197, 14.846], [8.126, 5.516, 13.75], [4.58, 3.302, 15.791], [7.468, 2.944, 14.558], [8.056, 2.352, 17.628], [2.991, 2.688, 12.562], [9.757, 1.381, 15.965], [6.123, 6.479, 16.332], [8.527, 8.385, 12.755], [6.511, 2.848, 13.121], [4.994, 2.782, 13.586], [4.586, 7.181, 16.348], [1.108, 5.536, 17.508], [5.056, 7.852, 15.099], [0.735, 2.774, 15.286], [0.737, 1.148, 12.724]]}, "run_times": ["melt and quench of 2 cells with the learned potential PET-MAD, 64 runs (164 atoms): 2,115 to 5,025 s each on 4 vCPUs (AMD EPYC, Intel Xeon).", "r²SCAN relaxation, 128 runs (164 atoms): 393 to 2,494 s each on 16 vCPUs (AMD EPYC, Intel Xeon).", "HSE06 single point, 4 runs (164 atoms): 397 to 763 s each on 16 vCPUs (AMD EPYC)."]}